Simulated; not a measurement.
{"formula": "Cu2O", "space_group": "P2_1/m", "property": "Seebeck coefficient against doping and temperature", "of": {"carriers": "electrons"}, "method": {"name": "Boltzmann equation at a constant relaxation time, on HSE06's bands with spin–orbit coupling", "program": "The DFT code and BoltzTraP2 26.3.1", "known_error": "In our tests on five undoped semimetals at 300 K, it had the wrong sign in two, and missed the measured coefficients by 8 to 79 μV/K, while it gave another, Fe₂VAl, a false gap of about 1 eV. In later tests with the DFT code on ScAs and WSi₂, whose bands overlap by over 1 eV, it had the right signs, and missed their small coefficients by up to 7 μV/K. Our only test on a doped crystal whose bands overlap by over 0.1 eV in r²SCAN was Cu₃SbSe₄, which is really a semiconductor, and there it missed measured coefficients by up to 370 μV/K. Our tests had bands that were fitted to HSE06's levels at fewer k-points."}, "notes": ["The undoped values hang on the gap, and the coefficient above all on the assumption that electrons and holes have the same relaxation time. At 300 K they hold only for a perfect crystal, since a real one's defects can outnumber so few carriers.", "Each mass is that of one parabolic band with as many electrons and the same conductivity or Seebeck coefficient. Those are of the electrons alone, and count the undoped crystal's own among them.", "The values without an axis are for grains of all orientations side by side. In so low a symmetry the axes are the conductivity's principal ones, which are found anew at each doping and temperature.", "While one sign of carrier conducts, the coefficient depends on how the relaxation time changes with energy, and not on its length. The second set of values has scattering in proportion to the density of states, which in doped crystals missed measurements by more, nearly always falling short, and sometimes had the wrong sign.", "The highest power factor is sought among the dopings of 10¹⁷ to 10²¹ per cm³ that give the coefficient the carriers' own sign, and leave the Fermi level within 0.5 eV of the gap.", "Doping only moves the Fermi level in the static crystal's bands, which is crude at 10²¹ per cm³. Phonon drag and polarons are left out, and whether the crystal can be so doped or so heated isn't calculated.", "The remaining notes are on the crystal's structure and ground state.", "r²SCAN binds monovalent Cu in oxides too weakly against divalent Cu and the metal, by about 0.1 eV for each Cu atom in our test against measurement. So it makes Cu₂O unstable against CuO and Cu, though the real one is stable.", "r²SCAN puts Cu's and Ag's filled d levels too high, so such a compound's gap is typically 0.8 to 1.5 eV too narrow, and can close."], "caution": "Some of these results are doubtful; see the notes after them.", "structure": {"cell": {"a": 3.211, "b": 5.191, "c": 4.547, "beta": 99.09}, "sites": [["Cu", "2a", 0, 0, 0], ["Cu", "2d", 0.5, 0, 0.5], ["O", "2e", 0.1433, 0.25, 0.2929]], "relaxed_in": "r²SCAN", "starting_structure": "a calculated one from the Open Quantum Materials Database"}, "values": {"net_doping_per_cm3": [1e+18, 1e+19, 1e+20, 1e+21], "seebeck_coefficient_microvolt_per_K": {"300 K": [-265, -102, -27, null], "600 K": [-308, -172, -53, null], "900 K": [-188, -206, -79, null]}, "seebeck_coefficient_with_scattering_by_density_of_states_microvolt_per_K": {"300 K": [-216, -66, -10, null], "600 K": [-285, -123, -22, null], "900 K": [-239, -160, -35, null]}, "seebeck_coefficient_by_axis_microvolt_per_K": {"best conducting": {"300 K": [-264, -99, -25, null], "600 K": [-332, -168, -49, null], "900 K": [-266, -209, -73, null]}, "second": {"300 K": [-268, -104, -29, null], "600 K": [-288, -176, -56, null], "900 K": [-136, -205, -83, null]}, "third": {"300 K": [-269, -107, -33, null], "600 K": [-238, -180, -64, null], "900 K": [-17, -194, -93, null]}}, "conductivity_over_relaxation_time_1e18_per_ohm_m_s": {"300 K": [0.21, 2.0, 14, null], "600 K": [0.23, 1.9, 14, null], "900 K": [0.68, 1.9, 14, null]}, "conductivity_over_relaxation_time_by_axis_1e18_per_ohm_m_s": {"best conducting": {"300 K": [0.38, 3.4, 23, null], "600 K": [0.39, 3.2, 22, null], "900 K": [1.0, 3.1, 22, null]}, "second": {"300 K": [0.22, 2.1, 16, null], "600 K": [0.25, 2.0, 16, null], "900 K": [0.79, 2.0, 16, null]}, "third": {"300 K": [0.049, 0.47, 4.1, null], "600 K": [0.061, 0.46, 4.2, null], "900 K": [0.23, 0.49, 4.1, null]}}, "undoped_seebeck_coefficient_microvolt_per_K": {"300 K": -380, "600 K": -215, "900 K": -158}, "undoped_seebeck_coefficient_with_scattering_by_density_of_states_microvolt_per_K": {"300 K": -614, "600 K": -339, "900 K": -247}, "undoped_seebeck_coefficient_by_axis_microvolt_per_K": {"best conducting": {"300 K": -645, "600 K": -368, "900 K": -263}, "second": {"300 K": -184, "600 K": -112, "900 K": -93}, "third": {"300 K": 51, "600 K": 51, "900 K": 42}}, "undoped_conductivity_over_relaxation_time_1e18_per_ohm_m_s": {"300 K": 0.0013, "600 K": 0.11, "900 K": 0.6}, "undoped_conductivity_over_relaxation_time_by_axis_1e18_per_ohm_m_s": {"best conducting": {"300 K": 0.0018, "600 K": 0.16, "900 K": 0.87}, "second": {"300 K": 0.0015, "600 K": 0.13, "900 K": 0.72}, "third": {"300 K": 0.00044, "600 K": 0.039, "900 K": 0.22}}, "undoped_carriers_of_each_sign_per_cm3": {"300 K": 4600000000000000.0, "600 K": 4.4e+17, "900 K": 2.7e+18}, "fermi_level_above_the_conduction_band_bottom_eV": {"300 K": [-0.01, 0.09, 0.38, null], "600 K": [-0.07, 0.06, 0.38, null], "900 K": [-0.08, 0.03, 0.36, null]}, "conductivity_mass_in_electron_masses": {"300 K": [0.13, 0.14, 0.2, null], "600 K": [0.14, 0.15, 0.2, null], "900 K": [0.16, 0.16, 0.2, null]}, "seebeck_mass_in_electron_masses": {"300 K": [0.17, 0.17, 0.19, null], "600 K": [0.17, 0.17, 0.19, null], "900 K": [0.18, 0.18, 0.2, null]}, "highest_power_factor_over_relaxation_time_1e10_W_per_m_K2_s": {"300 K": 2.1, "600 K": 5.7, "900 K": 9.9}, "doping_at_that_power_factor_per_cm3": {"300 K": 6e+18, "600 K": 2e+19, "900 K": 3e+19}, "seebeck_coefficient_at_that_power_factor_microvolt_per_K": {"300 K": -134, "600 K": -138, "900 K": -134}, "gap_of_these_bands_eV": 0.35}, "ground_state": {"method": "r²SCAN", "program": "dft", "energy_above_hull_meV_per_atom": 162, "magnetic_order": "none"}, "notes_on_the_results": {"notes": ["HSE06's levels were calculated at every k-point. A rough fit to them, from r²SCAN's bands, served only to choose the first of those k-points.", "The bands have a gap of 0.35 eV, against an overlap of 0.29 eV in r²SCAN with spin–orbit coupling. HSE06 was made self-consistent on a thin k-mesh, which can widen a narrow gap by about 0.05 eV.", "Within 0.3 eV of their bottom, the conduction bands have minima at Γ (one valley).", "The sums count the calculated bands' states within 1.2 eV of the band edges, with BoltzTraP2's limit on the Fermi function's argument (fd._FD_XMAX) set to 60. For the second set, our script finds the mean squared velocity at each energy in bins of 0.005 meV, on up to eight randomly shifted k-meshes.", "BoltzTraP2 interpolated the bands from 336 k-points that symmetry leaves distinct, and misses further points near the edges by about 1 meV. As a check, the sums were repeated with those further points in the interpolation, with other random shifts. That changes the given tables of Seebeck coefficients and conductivities by 2% or less, with a coefficient's size taken as at least 86 μV/K and at most 500.", "If the real crystal has a gap, even HSE06 may leave it too narrow or closed, since the structure was relaxed without one, which can move the bonds that set it.", "The undoped crystal's own electrons and holes change the coefficient by 10 μV/K or more up to 10¹⁸ per cm³ at 600 K and up to 10¹⁹ at 900 K, and the second set's often at heavier doping and lower temperature too. Those values hang on the gap, and on giving electrons and holes the same relaxation time.", "A null Seebeck coefficient at one doping is where the Fermi level would lie over 0.5 eV beyond the gap, which wasn't calculated.", "The remaining notes are on the crystal's structure and ground state.", "The crystal's relaxation began in space group P2_1 with 6 atoms in the primitive cell, and ended within 0.03 Å of the higher symmetry of space group P2_1/m.", "Another structure of this formula, a measured one (COD 9007497) in space group Pn-3m, lies 136 meV per atom below the crystal."]}, "run_times": {"this_property": ["r²SCAN+SOC single point with band energies, 7 runs (6 atoms, 672 k-points): from 26 s (bands at 20 k-points) to 50 s (bands at 158 k-points) on 16 vCPUs, summing to 4.8 min.", "Gaussian-process model of a hybrid's correction to the bands, 4 runs: 2 s each on 4 vCPUs (AMD EPYC), summing to 8 s.", "HSE06+SOC single point with band energies, 3 runs (6 atoms, 48 k-points, light settings): from 45 s (bands at 20 k-points) to 1.9 min (bands at 27 k-points) on 16 vCPUs, summing to 3.8 min.", "HSE06+SOC single point with band energies, 3 runs (6 atoms, 48 k-points, light settings): from 1.9 min (bands at 6 k-points) to 6.1 min (bands at 204 k-points) on 16 vCPUs (Intel Xeon), summing to 13 min.", "BoltzTraP2, band interpolation and Boltzmann transport, 2 runs (6 atoms, 4 bands): 16 s (336 irreducible k-points) and 19 s (368 irreducible k-points) on 4 vCPUs (AMD EPYC).", "BoltzTraP2, band interpolation and search for valleys (6 atoms, 4 bands, 336 irreducible k-points): 9 s on 4 vCPUs (AMD EPYC).", "Together these used 5.7 vCPU-hours."]}}